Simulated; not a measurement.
{"formula": "Y3AuAl3", "space_group": "C2/m", "property": "electric field gradients and quadrupole couplings", "method": {"name": "r²SCAN", "program": "dft", "known_error": "These runs use the DFT code's usual PAW data, as the ground state did."}, "notes": ["The gradients are for atoms at rest. Vzz is the tensor's principal value of largest size. A coupling is the size of eQVzz/h, for the isotope's tabulated quadrupole moment Q (Stone, IAEA, INDC(NDS)-0833, 2021). A site's number counts its element's sites in the structure's order.", "Spin–orbit coupling is left out, which can move the gradients at and beside Au. In our tests it moved some heavy elements' by next to nothing, and Bi's in Bi₂Se₃ by over half.", "The gradients are those of the magnetic state, whose order, uneven filling of the orbitals or slight distortion can give a site a gradient or an asymmetry that the structure's symmetry forbids. Where it makes a site's atoms differ, the largest is given. An NQR line leaves out the hyperfine field of that order, which would split it."], "caution": "Some of these results are doubtful; see the notes after them.", "structure": {"cell": {"a": 10.886, "b": 4.441, "c": 14.469, "beta": 110.05}, "sites": [["Y", "4i", 0.0293, 0, 0.3796], ["Y", "4i", 0.1035, 0, 0.9226], ["Y", "4i", 0.2421, 0, 0.2273], ["Au", "4i", 0.2514, 0, 0.6085], ["Al", "4i", 0.3626, 0, 0.4613], ["Al", "4i", 0.3922, 0, 0.9239], ["Al", "4i", 0.4637, 0, 0.7667]], "relaxed_in": "r²SCAN", "starting_structure": "a calculated one from the Alexandria database"}, "values": {"sites": {"Y1": {"Vzz_1e21_V_per_m2": -2.38, "asymmetry": 0.79}, "Y2": {"Vzz_1e21_V_per_m2": 2.53, "asymmetry": 0.61}, "Y3": {"Vzz_1e21_V_per_m2": 2.25, "asymmetry": 0.77}, "Au": {"Vzz_1e21_V_per_m2": 18.8, "asymmetry": 0.09, "Vzz_axis": "towards a neighbouring Al", "isotope": "197Au", "quadrupole_coupling_size_MHz": 248, "highest_NQR_line_MHz": 124}, "Al1": {"Vzz_1e21_V_per_m2": 1.83, "asymmetry": 0.9, "isotope": "27Al", "quadrupole_coupling_size_MHz": 6.5, "highest_NQR_line_MHz": 1.75}, "Al2": {"Vzz_1e21_V_per_m2": 0.75, "asymmetry": 0.35, "isotope": "27Al", "quadrupole_coupling_size_MHz": 2.66, "highest_NQR_line_MHz": 0.78}, "Al3": {"Vzz_1e21_V_per_m2": 0.85, "asymmetry": 0.08, "isotope": "27Al", "quadrupole_coupling_size_MHz": 3.01, "highest_NQR_line_MHz": 0.903}}}, "ground_state": {"method": "r²SCAN", "program": "dft", "energy_above_hull_meV_per_atom": 26, "magnetic_order": "ferromagnetic", "kind_of_order_is_decided_in_this_method": false}, "notes_on_the_results": {"notes": ["By Löwdin's projections in the DFT code, Au's d orbitals hold 9.53 electrons, and dxy + dx²−y² − (dxz + dyz)/2 − dz² is −0.03, with z along the axis of Vzz. These counts move charge from anions to cations, so they compare only between sites with like neighbours, and to about 0.03 electron. A positive imbalance makes Vzz more positive, but uneven p orbitals, which aren't counted, often outweigh it.", "The gradient at Au is less sure than the known error says. Those of linear gold(I) were 11 to 38% too small, and those of square-planar gold(III) up to 1.9 mm/s off, most of all where the measured one is near zero.", "At Y1, Y2, Y3, Al1, Al2 and Al3, a coarser mesh of k-points may change the gradient by up to a quarter, or by 0.04 × 10²¹ V/m² where it is small.", "Where the asymmetry is near 1, Vzz's sign and axis say little.", "The remaining notes are on the crystal's structure and ground state.", "The magnetic order is undecided, since the lowest states are too close to rank with confidence. DFT often gives a metal weak moments that the real one lacks, so this one's may not be real."]}, "run_times": {"this_property": ["r²SCAN single point with electric field gradients (14 atoms, 720 k-points, spin-polarised): 2.1 min on 16 vCPUs (Intel Xeon).", "r²SCAN single point with electric field gradients on a coarser k-mesh as a check (14 atoms, 288 k-points, spin-polarised): 94 s on 16 vCPUs (Intel Xeon).", "r²SCAN single point (14 atoms, 288 k-points, spin-polarised): 54 s on 16 vCPUs (AMD EPYC).", "Together these used 74 vCPU-minutes."]}}